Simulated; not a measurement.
{"formula": "Mg16TaAl12", "space_group": "R3m", "property": "electric field gradients and quadrupole couplings", "method": {"name": "r²SCAN", "program": "dft", "known_error": "In our tests on 74 crystals, 83 quadrupole couplings of various elements lay typically 10% from the measured ones, and within 25% four times in five, though small ones can be far off."}, "notes": ["The gradients are for atoms at rest. Vzz is the tensor's principal value of largest size. A coupling is the size of eQVzz/h, for the isotope's tabulated quadrupole moment Q (Stone, IAEA, INDC(NDS)-0833, 2021). A site's number counts its element's sites in the structure's order.", "Spin–orbit coupling is left out, which can move the gradients at and beside Ta. In our tests it moved some heavy elements' by next to nothing, and Bi's in Bi₂Se₃ by over half."], "caution": "Some of these results are doubtful; see the notes after them.", "structure": {"cell": {"a": 14.883, "c": 8.705}, "sites": [["Mg", "3a", 0, 0, 0], ["Mg", "9b", 0.1073, 0.8927, 0.4859], ["Mg", "9b", 0.1124, 0.8876, 0.8745], ["Mg", "9b", 0.1975, 0.8025, 0.1108], ["Mg", "18c", 0.0332, 0.3607, 0.3546], ["Ta", "3a", 0, 0, 0.3592], ["Al", "9b", 0.212, 0.788, 0.5899], ["Al", "9b", 0.2732, 0.7268, 0.3403], ["Al", "18c", 0.0009, 0.1774, 0.1836]], "relaxed_in": "r²SCAN", "starting_structure": "a calculated one from the Alexandria database"}, "values": {"sites": {"Mg1": {"Vzz_1e21_V_per_m2": -0.82, "asymmetry": 0.0, "isotope": "25Mg", "quadrupole_coupling_size_MHz": 3.94, "highest_NQR_line_MHz": 1.18}, "Mg2": {"Vzz_1e21_V_per_m2": -1.36, "asymmetry": 0.27, "isotope": "25Mg", "quadrupole_coupling_size_MHz": 6.55, "highest_NQR_line_MHz": 1.94}, "Mg3": {"Vzz_1e21_V_per_m2": -0.38, "asymmetry": 0.12, "isotope": "25Mg", "quadrupole_coupling_size_MHz": 1.81, "highest_NQR_line_MHz": 0.543}, "Mg4": {"Vzz_1e21_V_per_m2": -0.3, "asymmetry": 0.09, "isotope": "25Mg", "quadrupole_coupling_size_MHz": 1.44, "highest_NQR_line_MHz": 0.432}, "Mg5": {"Vzz_1e21_V_per_m2": 0.54, "asymmetry": 0.5, "isotope": "25Mg", "quadrupole_coupling_size_MHz": 2.6, "highest_NQR_line_MHz": 0.746}, "Ta": {"Vzz_1e21_V_per_m2": null}, "Al1": {"Vzz_1e21_V_per_m2": 0.65, "asymmetry": 0.62, "Vzz_axis": "towards a neighbouring Al", "isotope": "27Al", "quadrupole_coupling_size_MHz": 2.29, "highest_NQR_line_MHz": 0.645}, "Al2": {"Vzz_1e21_V_per_m2": -0.64, "asymmetry": 0.91, "Vzz_axis": "at 15° to its shortest bond (to Al)", "isotope": "27Al", "quadrupole_coupling_size_MHz": 2.28, "highest_NQR_line_MHz": 0.611}, "Al3": {"Vzz_1e21_V_per_m2": -0.63, "asymmetry": 0.33, "Vzz_axis": "at 61° to its shortest bond (to Al)", "isotope": "27Al", "quadrupole_coupling_size_MHz": 2.24, "highest_NQR_line_MHz": 0.659}}}, "ground_state": {"method": "r²SCAN", "program": "dft", "energy_above_hull_meV_per_atom": 72, "magnetic_order": "none"}, "notes_on_the_results": {"notes": ["In 10²¹ V/m², Vzz comes out as −0.64 (asymmetry 0.00) at Ta. That isn't given as a value, since it changes much with the k-points.", "At Al3, a coarser mesh of k-points changes the gradient by 5%.", "By Löwdin's projections, Al1's p orbital along the axis of Vzz holds 0.90 electrons, and the two across it 1.09 each on average; Al2's p orbital along the axis of Vzz holds 0.98 electrons, and the two across it 1.03 each on average; Al3's p orbital along the axis of Vzz holds 1.06 electrons, and the two across it 0.98 each on average. These counts move charge from anions to cations, so they compare only between sites with like neighbours, and to about 0.03 electron. In our tests an imbalance of under 0.2 electron followed the gradient poorly.", "At Mg1, Mg2, Mg3, Mg4 and Mg5, a coarser mesh of k-points may change the gradient by up to a quarter, or by 0.04 × 10²¹ V/m² where it is small.", "Where the asymmetry is near 1, Vzz's sign and axis say little."]}, "run_times": {"this_property": ["r²SCAN single point with electric field gradients, 2 runs (29 atoms): 16 s (5×5×5 k-mesh) and 38 s (6×6×6 k-mesh) on 16 vCPUs (Intel Xeon).", "r²SCAN single point (29 atoms, 6×6×6 k-mesh): 36 s on 16 vCPUs (Intel Xeon).", "Together these used 24 vCPU-minutes."]}}